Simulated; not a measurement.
{"formula": "Ca2ZnGa3", "space_group": "Cm", "property": "orbital make-up of the electronic states", "method": {"name": "r²SCAN, with Löwdin's projections of the states", "program": "our DFT code", "known_error": "In our tests on 61 crystals, our DFT code and VASP agreed within 0.05 eV on a centre and 1 point on a share nine times in ten, but another choice of orbitals often changes a share by 10 to 60% of itself, and typically moves a centre by 0.1 eV, or by 0.3 for an early metal's d and 0.7 for a metal's p."}, "notes": ["Our DFT code projects the states on free atoms' orbitals, made orthogonal by Löwdin's method, and our own script averages over energy, so counts and shares are approximate.", "A shell's centre is the mean energy of the middle 80% of its filled states, over all its element's atoms, and its marks are the means around their 10% and 90% points. Its count includes its share of the bonds, so a formally empty shell has one too.", "In our tests against measurement (in arXiv:1505.05245 and arXiv:2007.11150), r²SCAN put the d states of Zn and Cd 1.6 to 3.2 eV too high.", "Energies are from the Fermi level, and states are counted down to −17 eV. A shell may have gaps between its marks, so its centre is a mean and needn't be a level. Weight in a distant band can pull a mark far out, and the centre too.", "Densities of states are of both spins, and are converged to about 5%, except beside narrow peaks and in dips. Those at the Fermi level are averaged over about 0.1 eV, so beside a steep edge they take in its tail.", "The rest of the states lies in shells that aren't named, such as most elements' outer s, or in no orbital, as between the atoms. Most metals' empty p shells aren't projected on, so their neighbours' counts and shares take in part of that weight.", "The empty d shell of Ca is projected on for the shares, and not for the counts.", "The d shell of Ca is wide enough to take in part of the neighbours' states, so its weight at the Fermi level can be too high."], "values": {"filled_shells": {"Zn 3d": {"electrons_per_atom": 10.0, "centre_eV": -7.42, "lower_mark_eV": -7.7, "upper_mark_eV": -7.2}, "Ga 4s": {"electrons_per_atom": 1.3, "centre_eV": -6.46, "lower_mark_eV": -8.9, "upper_mark_eV": -2.5}, "Ga 4p": {"electrons_per_atom": 2.8, "centre_eV": -2.51, "lower_mark_eV": -6.6, "upper_mark_eV": -0.5}}, "states_at_the_fermi_level_per_eV_per_atom": 0.31, "mean_states_per_eV_per_atom_in_ranges_from_the_fermi_level": {"−1.5 to 0 eV": 0.42, "−0.3 to 0 eV": 0.33, "0 to 0.3 eV": 0.26, "0 to 1.5 eV": 0.38}, "shares_at_the_fermi_level_percent": {"Ga 4p": 52, "Ca 3d": 32, "Ga 4s": 5, "Zn 3d": 1, "the rest": 10}, "states_at_the_fermi_level_per_eV_per_atom_of_its_element": {"Ca 3d": 0.29, "Zn 3d": 0.011, "Ga 4s": 0.031, "Ga 4p": 0.32}}, "structure": {"cell": {"a": 10.563, "b": 4.453, "c": 7.32, "beta": 133.63}, "sites": [["Ca", "2a", 0, 0, 0], ["Ca", "2a", 0.086, 0, 0.5852], ["Zn", "2a", 0.376, 0, 0.1867], ["Ga", "2a", 0.3828, 0, 0.5746], ["Ga", "2a", 0.7022, 0, 0.3953], ["Ga", "2a", 0.7078, 0, 0.0141]], "relaxed_in": "r²SCAN", "starting_structure": "a calculated one from the Materials Project"}, "ground_state": {"method": "r²SCAN", "program": "our DFT code", "energy_above_hull_meV_per_atom": 0, "magnetic_order": "none"}, "notes_on_the_results": {"notes": ["Within 1.5 eV of the Fermi level the density of states, per eV and atom and averaged over about 0.1 eV, is highest (0.62) at the lower end of that range. Within 1.5 eV of the Fermi level it is lowest (0.19) at +0.35 eV."]}, "run_times": {"this_property": ["Our DFT code, r²SCAN single point with density of states, 2 runs (6 atoms, 9×9×9 k-mesh, 17×17×17 k-mesh for the density of states): 56 to 73 s each on 16 vCPUs (AMD EPYC).", "Of these, the runs added for the analysis of the shells (methods run: r²SCAN) used 15 vCPU-minutes.", "Of these, the runs added for the analysis of the Fermi level (methods run: r²SCAN) used 19 vCPU-minutes.", "A calculation may also rest on runs that weren't added for it."]}}